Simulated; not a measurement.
{"formula": "Pd6Au2BP", "space_group": "R-3", "property": "electric field gradients and quadrupole couplings", "method": {"name": "r²SCAN", "program": "dft", "known_error": "These runs use's own PAW data, which differ from the ground state's."}, "notes": ["The gradients are for atoms at rest. Vzz is the tensor's principal value of largest size. A coupling is the size of eQVzz/h, for the isotope's tabulated quadrupole moment Q (Stone, IAEA, INDC(NDS)-0833, 2021).", "Spin–orbit coupling is left out, which can move the gradients at and beside Au. In our tests it moved some heavy elements' by next to nothing, and Bi's in Bi₂Se₃ by over half."], "caution": "Some of these results are doubtful; see the notes after them.", "structure": {"cell": {"a": 6.503, "c": 12.381}, "sites": [["Pd", "18f", 0.0449, 0.2775, 0.0999], ["Au", "6c", 0, 0, 0.2941], ["B", "3a", 0, 0, 0], ["P", "3b", 0, 0, 0.5]], "relaxed_in": "r²SCAN", "starting_structure": "a calculated one from the Alexandria database"}, "values": {"sites": {"Pd": {"Vzz_1e21_V_per_m2": null}, "Au": {"Vzz_1e21_V_per_m2": -5.8, "asymmetry": 0.0, "Vzz_axis": "along c (towards a neighbouring P)", "isotope": "197Au", "quadrupole_coupling_size_MHz": 76.8, "highest_NQR_line_MHz": 38.4}, "B": {"Vzz_1e21_V_per_m2": -0.08, "asymmetry": 0.0, "isotope": "11B", "quadrupole_coupling_size_MHz": 0.076, "highest_NQR_line_MHz": 0.038}, "P": {"Vzz_1e21_V_per_m2": 4.24, "asymmetry": 0.0}}}, "ground_state": {"method": "r²SCAN", "program": "dft", "energy_above_hull_meV_per_atom": 63, "magnetic_order": "none"}, "notes_on_the_results": {"notes": ["In 10²¹ V/m², Vzz comes out as +3.27 (asymmetry 0.54) at Pd. That isn't given as a value, since it's what is left of large parts that cancel, on which our codes have disagreed.", "By Löwdin's projections in the DFT code, Au's d orbitals hold 9.72 electrons, and dxy + dx²−y² − (dxz + dyz)/2 − dz² is +0.07, with z along the axis of Vzz. These counts move charge from anions to cations, so they compare only between sites with like neighbours, and to about 0.03 electron. A positive imbalance makes Vzz more positive, but uneven p orbitals, which aren't counted, often outweigh it.", "The gradient at Au is less sure than the known error says. Those of linear gold(I) were 11 to 38% too small, and those of square-planar gold(III) up to 1.9 mm/s off, most of all where the measured one is near zero.", "At B and P, a coarser mesh of k-points may change the gradient by up to a quarter, or by 0.04 × 10²¹ V/m² where it is small."]}, "run_times": {"this_property": ["r²SCAN single point with electric field gradients (10 atoms, 3,200 k-points): 78 s on 16 vCPUs (Intel Xeon).", "r²SCAN single point with electric field gradients on a coarser k-mesh as a check (10 atoms, 1,296 k-points): 2.0 min on 4 vCPUs (Intel Xeon).", "r²SCAN single point (10 atoms, 640 k-points): 12 s on 16 vCPUs (AMD EPYC).", "Together these used 32 vCPU-minutes."]}}